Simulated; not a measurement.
{"formula": "CrZr3S6", "space_group": "R-3", "property": "Bader charges", "method": {"name": "r²SCAN, with Bader's analysis of the density", "program": "our DFT code", "known_error": "In our tests on over 100 crystals, our DFT code's and VASP's mean charges of an element differed by 0.01 e in the median, and by about 0.3 e at most, in perchlorates, where our DFT code's match a calculation with all the electrons."}, "notes": ["A Bader charge is not an oxidation state: in a salt it's usually smaller, and in an alloy it also counts how the atoms share the space.", "Our own script averages the atoms' charges, and gives any maximum of the density on a bond between two like atoms of a non-metal or metalloid to those atoms.", "Electrons between the atoms, as in an electride, count as an atom's unless the density has a maximum there.", "The remaining notes are on the crystal's structure and ground state.", "Without a U, r²SCAN can turn an insulating sulfide or selenide with moments into a metal, as r²SCAN did GaV₄S₈ in our tests, though most such metals had no gap in HSE06 either.", "r²SCAN can give a metal moments that are too large, or that the real one lacks, and can choose the wrong order."], "caution": "The crystal's structure or ground state is in some doubt; see the notes after the results.", "values": {"mean_charges_e": {"Cr": 1.22, "Zr": 2.01, "S": -1.21}, "mean_basin_volumes_Å3": {"Cr": 11.1, "Zr": 12.8, "S": 25.9}}, "structure": {"cell": {"a": 6.256, "c": 18.162}, "sites": [["Cr", "3a", 0, 0, 0], ["Zr", "3b", 0, 0, 0.5], ["Zr", "6c", 0, 0, 0.174], ["S", "18f", 0.0055, 0.326, 0.0826]], "relaxed_in": "r²SCAN", "starting_structure": "a calculated one from the Alexandria database"}, "ground_state": {"method": "r²SCAN", "program": "our DFT code", "energy_above_hull_meV_per_atom": 6, "magnetic_order": "antiferromagnetic"}, "notes_on_the_results": {"notes": ["The remaining notes are on the crystal's structure and ground state.", "The Cr ions lie on a symmetry axis and, by a rough count from the net moment, may have their d level partly filled. Uniform strains that split it led to no clearly lower state, but no run started from a Jahn–Teller distortion that alternates from ion to ion. So r²SCAN could have missed a gap that needs such a distortion, or an order of the orbitals or charges."]}, "run_times": {"this_property": ["Our DFT code, r²SCAN single point with Bader charges (20 atoms, 256 k-points, spin-polarised): 31 s on 16 vCPUs (AMD EPYC)."]}}